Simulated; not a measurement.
{"formula": "Rh2FeGa", "space_group": "P4/mmm", "property": "orbital make-up of the electronic states", "method": {"name": "r²SCAN, with Löwdin's projections of the states", "program": "our DFT code", "known_error": "In our tests on 61 crystals, our DFT code and VASP agreed within 0.05 eV on a centre and 1 point on a share nine times in ten, but another choice of orbitals often changes a share by 10 to 60% of itself, and typically moves a centre by 0.1 eV, or by 0.3 for an early metal's d and 0.7 for a metal's p."}, "notes": ["Our DFT code projects the states on free atoms' orbitals, made orthogonal by Löwdin's method, and our own script averages over energy, so counts and shares are approximate.", "A shell's centre is the mean energy of the middle 80% of its filled states, over all its element's atoms, and its marks are the means around their 10% and 90% points. Its count includes its share of the bonds, so a formally empty shell has one too.", "Energies are from the Fermi level, and states are counted down to −12 eV, or −17 for Ga 4s and Ga 4p. A shell may have gaps between its marks, so its centre is a mean and needn't be a level. Weight in a distant band can pull a mark far out, and the centre too.", "Densities of states are of both spins, and are converged to about 5%, except beside narrow peaks and in dips. Those at the Fermi level are averaged over about 0.1 eV, so beside a steep edge they take in its tail.", "The rest of the states lies in shells that aren't named, such as most elements' outer s, or in no orbital, as between the atoms. Most metals' empty p shells aren't projected on, so their neighbours' counts and shares take in part of that weight.", "The remaining notes are on the crystal's structure and ground state.", "r²SCAN puts the magnetic metals Cr, Fe and Co too low in energy beside many of their compounds, so one that has been made can seem unstable, most of all where that element is among its competing phases.", "r²SCAN can give a metal moments that are too large, or that the real one lacks, and can choose the wrong order."], "structure": {"cell": {"a": 4.228, "c": 2.988}, "sites": [["Rh", "2e", 0, 0.5, 0.5], ["Fe", "1a", 0, 0, 0], ["Ga", "1c", 0.5, 0.5, 0]], "relaxed_in": "r²SCAN", "starting_structure": "a calculated one from the Open Quantum Materials Database"}, "values": {"filled_shells": {"Rh 4d": {"electrons_per_atom": 8.4, "centre_eV": -3.13, "lower_mark_eV": -5.5, "upper_mark_eV": -1.3}, "Fe 3d": {"electrons_per_atom": 6.4, "centre_eV": -4.08, "lower_mark_eV": -5.7, "upper_mark_eV": -1.5}, "Ga 4s": {"electrons_per_atom": 1.1, "centre_eV": -7.94, "lower_mark_eV": -9.7, "upper_mark_eV": -3.6}, "Ga 4p": {"electrons_per_atom": 2.3, "centre_eV": -4.42, "lower_mark_eV": -7.3, "upper_mark_eV": -1.7}}, "states_at_the_fermi_level_per_eV_per_atom": 0.31, "mean_states_per_eV_per_atom_in_ranges_from_the_fermi_level": {"−1.5 to 0 eV": 0.52, "−0.3 to 0 eV": 0.25, "0 to 0.3 eV": 0.46, "0 to 1.5 eV": 0.92}, "shares_at_the_fermi_level_percent": {"Rh 4d": 59, "Fe 3d": 31, "Ga 4p": 5, "Ga 4s": 1, "the rest": 4}, "states_at_the_fermi_level_per_eV_per_atom_of_its_element": {"Rh 4d": 0.36, "Fe 3d": 0.38, "Ga 4s": 0.006, "Ga 4p": 0.066}}, "ground_state": {"method": "r²SCAN", "program": "our DFT code", "energy_above_hull_meV_per_atom": 21, "magnetic_order": "antiferromagnetic"}, "notes_on_the_results": {"notes": ["Within 1.5 eV of the Fermi level the density of states, per eV and atom and averaged over about 0.1 eV, is highest (1.58) at +1.05 eV. It stays above half of that from +0.33 to +1.33 eV. Within 1.5 eV of the Fermi level it is lowest (0.23) at −0.20 eV.", "The remaining notes are on the crystal's structure and ground state.", "The crystal lies 21 meV per atom above another structure of this formula, one from the Materials Project in space group Fm-3m."]}, "run_times": {"this_property": ["Our DFT code, r²SCAN single point with density of states (8 atoms, 486 k-points, 2,816-point k-mesh for the density of states, spin-polarised): 26 s on 16 vCPUs (AMD EPYC)."]}}